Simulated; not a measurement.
{"series": "Core levels after adsorption of RuCp2 on the bare (100) faces of group IV", "what_changes": "the crystal", "about": "These values are gathered from the members' own records, and the series may have further members that aren't given here. A pair of members is compared in the methods that have both. The methods disagree on it if two put it in opposite orders, each by more than any stated margin, and it's otherwise too close to tell if one is within that margin. Signs are counted likewise. A percentage is null where the mean size is within the margin. Agreement between methods doesn't show that they're right.", "quantities": [{"quantity": "Ru 3d5/2 binding energy from the clean face's vacuum level, in eV", "methods_and_checks": ["Plane-wave PAW DFT in VASP 6.6.1, as the difference of total energies with and without a core hole, corrected on a surface for the hole's periodic images. Each functional takes the same structure, which r²SCAN+rVV10 in our DFT code relaxed, mostly from a learned potential's proposal. Each element's binding energies are tied to one measured line, so the functionals' agreement on their size shows little, and it's their changes between members that test them. The runs have a frozen core, and on our test molecules r²SCAN's 2p shifts of Al, Si, P and S were on average 6 to 7% larger than all-electron PySCF's, by up to 0.6 eV, and some metals' were off by as large a share or more. A small shift whose initial- and final-state parts nearly cancel can be off by a larger one. A member with unlike atoms of an element gives the sort that its note names. Unless the quantity names an element, that atom can be of another element from one member to the next, as the one that binds comes first. Outside metals each face has its own zero, its vacuum level, so a change of binding energy between faces includes that of their potentials, and spectra wouldn't show it as it stands. Members can differ in their site and coverage, and their own records have the known errors."], "members": [{"member": "bare Si(100), with buckled dimers (p(2×2))", "note": "3d5/2 of Ru in RuCp2, bonded to 9 C, and to Si of the surface; its own record has a doubt; its sort is unchecked against measurements", "r²SCAN": 285.81, "HSE06": 285.76, "PBEsol": 285.62}, {"member": "bare Si₀.₅Ge₀.₅(100), with buckled dimers (p(2×2))", "note": "3d5/2 of Ru in RuCp2, bonded to 8 C, and to Si and Ge of the surface; its own record has a doubt; its sort is unchecked against measurements", "r²SCAN": 285.51, "HSE06": 285.45, "PBEsol": 285.31}, {"member": "bare Ge(100), with buckled dimers (p(2×2))", "note": "3d5/2 of Ru in RuCp2, bonded to 9 C, and to Ge of the surface; its own record has a doubt; its sort is unchecked against measurements", "r²SCAN": 285.42, "HSE06": 285.37, "PBEsol": 285.26}], "agreement": {"margin": 0.1, "all methods": {"on_each_member's_sign": {"agree": 3, "disagree": 0}, "on_each_pair's_order": {"agree": 2, "disagree": 0, "too_close_to_tell": 1}}, "HSE06 against r²SCAN": {"on_each_member's_sign": {"agree": 3, "disagree": 0}, "on_each_pair's_order": {"agree": 2, "disagree": 0, "too_close_to_tell": 1}, "mean_difference": -0.0533, "mean_absolute_difference_as_percent_of_the_mean_size": 0.0, "mean_absolute_difference_in_changes_between_members_as_percent_of_their_mean_size": 2.6}, "PBEsol against r²SCAN": {"on_each_member's_sign": {"agree": 3, "disagree": 0}, "on_each_pair's_order": {"agree": 2, "disagree": 0, "too_close_to_tell": 1}, "mean_difference": -0.183, "mean_absolute_difference_as_percent_of_the_mean_size": 0.1, "mean_absolute_difference_in_changes_between_members_as_percent_of_their_mean_size": 10.3}}}, {"quantity": "shift from free RuCp2's Ru bonded to 10 C, in eV", "methods_and_checks": ["Plane-wave PAW DFT in VASP 6.6.1, as the difference of total energies with and without a core hole, corrected on a surface for the hole's periodic images. Each functional takes the same structure, which r²SCAN+rVV10 in our DFT code relaxed, mostly from a learned potential's proposal. Each element's binding energies are tied to one measured line, so the functionals' agreement on their size shows little, and it's their changes between members that test them. The runs have a frozen core, and on our test molecules r²SCAN's 2p shifts of Al, Si, P and S were on average 6 to 7% larger than all-electron PySCF's, by up to 0.6 eV, and some metals' were off by as large a share or more. A small shift whose initial- and final-state parts nearly cancel can be off by a larger one. A member with unlike atoms of an element gives the sort that its note names. Unless the quantity names an element, that atom can be of another element from one member to the next, as the one that binds comes first. Outside metals each face has its own zero, its vacuum level, so a change of binding energy between faces includes that of their potentials, and spectra wouldn't show it as it stands. Members can differ in their site and coverage, and their own records have the known errors."], "members": [{"member": "bare Si(100), with buckled dimers (p(2×2))", "note": "3d5/2 of Ru in RuCp2, bonded to 9 C, and to Si of the surface; counted from free RuCp2's Ru bonded to 10 C; its own record has a doubt; its sort is unchecked against measurements", "r²SCAN": 0.04, "HSE06": 0.0, "PBEsol": -0.09}, {"member": "bare Si₀.₅Ge₀.₅(100), with buckled dimers (p(2×2))", "note": "3d5/2 of Ru in RuCp2, bonded to 8 C, and to Si and Ge of the surface; counted from free RuCp2's Ru bonded to 10 C; its own record has a doubt; its sort is unchecked against measurements", "r²SCAN": -0.25, "HSE06": -0.31, "PBEsol": -0.41}, {"member": "bare Ge(100), with buckled dimers (p(2×2))", "note": "3d5/2 of Ru in RuCp2, bonded to 9 C, and to Ge of the surface; counted from free RuCp2's Ru bonded to 10 C; its own record has a doubt; its sort is unchecked against measurements", "r²SCAN": -0.34, "HSE06": -0.4, "PBEsol": -0.45}], "agreement": {"margin": 0.1, "all methods": {"on_each_member's_sign": {"agree": 2, "disagree": 0, "too_close_to_tell": 1}, "on_each_pair's_order": {"agree": 2, "disagree": 0, "too_close_to_tell": 1}}, "HSE06 against r²SCAN": {"on_each_member's_sign": {"agree": 2, "disagree": 0, "too_close_to_tell": 1}, "on_each_pair's_order": {"agree": 2, "disagree": 0, "too_close_to_tell": 1}, "mean_difference": -0.0533, "mean_absolute_difference_as_percent_of_the_mean_size": 25.4, "mean_absolute_difference_in_changes_between_members_as_percent_of_their_mean_size": 5.3}, "PBEsol against r²SCAN": {"on_each_member's_sign": {"agree": 2, "disagree": 0, "too_close_to_tell": 1}, "on_each_pair's_order": {"agree": 2, "disagree": 0, "too_close_to_tell": 1}, "mean_difference": -0.133, "mean_absolute_difference_as_percent_of_the_mean_size": 63.5, "mean_absolute_difference_in_changes_between_members_as_percent_of_their_mean_size": 13.2}}}, {"quantity": "C 1s binding energy from the clean face's vacuum level, in eV", "methods_and_checks": ["Plane-wave PAW DFT in VASP 6.6.1, as the difference of total energies with and without a core hole, corrected on a surface for the hole's periodic images. Each functional takes the same structure, which r²SCAN+rVV10 in our DFT code relaxed, mostly from a learned potential's proposal. Each element's binding energies are tied to one measured line, so the functionals' agreement on their size shows little, and it's their changes between members that test them. The runs have a frozen core, and on our test molecules r²SCAN's 2p shifts of Al, Si, P and S were on average 6 to 7% larger than all-electron PySCF's, by up to 0.6 eV, and some metals' were off by as large a share or more. A small shift whose initial- and final-state parts nearly cancel can be off by a larger one. A member with unlike atoms of an element gives the sort that its note names. Unless the quantity names an element, that atom can be of another element from one member to the next, as the one that binds comes first. Outside metals each face has its own zero, its vacuum level, so a change of binding energy between faces includes that of their potentials, and spectra wouldn't show it as it stands. Members can differ in their site and coverage, and their own records have the known errors."], "members": [{"member": "bare Si(100), with buckled dimers (p(2×2))", "note": "1s of C in RuCp2, bonded to H and 2 C, and to Si of the surface; its own record has a doubt; its sort is unchecked against measurements", "r²SCAN": 289.2, "HSE06": 289.24, "PBEsol": 289.28}, {"member": "bare Si₀.₅Ge₀.₅(100), with buckled dimers (p(2×2))", "note": "1s of C in RuCp2, bonded to H and 2 C, and to Si of the surface; its own record has a doubt; its sort is unchecked against measurements", "r²SCAN": 289.25, "HSE06": 289.28, "PBEsol": 289.31}, {"member": "bare Ge(100), with buckled dimers (p(2×2))", "note": "1s of C in RuCp2, bonded to H and 2 C, and to Ge of the surface; its own record has a doubt; its sort is unchecked against measurements", "r²SCAN": 288.97, "HSE06": 289.0, "PBEsol": 289.06}], "agreement": {"margin": 0.1, "all methods": {"on_each_member's_sign": {"agree": 3, "disagree": 0}, "on_each_pair's_order": {"agree": 2, "disagree": 0, "too_close_to_tell": 1}}, "HSE06 against r²SCAN": {"on_each_member's_sign": {"agree": 3, "disagree": 0}, "on_each_pair's_order": {"agree": 2, "disagree": 0, "too_close_to_tell": 1}, "mean_difference": 0.0333, "mean_absolute_difference_as_percent_of_the_mean_size": 0.0, "mean_absolute_difference_in_changes_between_members_as_percent_of_their_mean_size": 3.6}, "PBEsol against r²SCAN": {"on_each_member's_sign": {"agree": 3, "disagree": 0}, "on_each_pair's_order": {"agree": 2, "disagree": 0, "too_close_to_tell": 1}, "mean_difference": 0.0767, "mean_absolute_difference_as_percent_of_the_mean_size": 0.0, "mean_absolute_difference_in_changes_between_members_as_percent_of_their_mean_size": 10.7}}}, {"quantity": "shift from free RuCp2's C bonded to H, 2 C and Ru, in eV", "methods_and_checks": ["Plane-wave PAW DFT in VASP 6.6.1, as the difference of total energies with and without a core hole, corrected on a surface for the hole's periodic images. Each functional takes the same structure, which r²SCAN+rVV10 in our DFT code relaxed, mostly from a learned potential's proposal. Each element's binding energies are tied to one measured line, so the functionals' agreement on their size shows little, and it's their changes between members that test them. The runs have a frozen core, and on our test molecules r²SCAN's 2p shifts of Al, Si, P and S were on average 6 to 7% larger than all-electron PySCF's, by up to 0.6 eV, and some metals' were off by as large a share or more. A small shift whose initial- and final-state parts nearly cancel can be off by a larger one. A member with unlike atoms of an element gives the sort that its note names. Unless the quantity names an element, that atom can be of another element from one member to the next, as the one that binds comes first. Outside metals each face has its own zero, its vacuum level, so a change of binding energy between faces includes that of their potentials, and spectra wouldn't show it as it stands. Members can differ in their site and coverage, and their own records have the known errors."], "members": [{"member": "bare Si(100), with buckled dimers (p(2×2))", "note": "1s of C in RuCp2, bonded to H and 2 C, and to Si of the surface; counted from free RuCp2's C bonded to H, 2 C and Ru; its own record has a doubt; its sort is unchecked against measurements", "r²SCAN": -0.88, "HSE06": -0.93, "PBEsol": -0.94}, {"member": "bare Si₀.₅Ge₀.₅(100), with buckled dimers (p(2×2))", "note": "1s of C in RuCp2, bonded to H and 2 C, and to Si of the surface; counted from free RuCp2's C bonded to H, 2 C and Ru; its own record has a doubt; its sort is unchecked against measurements", "r²SCAN": -0.84, "HSE06": -0.89, "PBEsol": -0.91}, {"member": "bare Ge(100), with buckled dimers (p(2×2))", "note": "1s of C in RuCp2, bonded to H and 2 C, and to Ge of the surface; counted from free RuCp2's C bonded to H, 2 C and Ru; its own record has a doubt; its sort is unchecked against measurements", "r²SCAN": -1.11, "HSE06": -1.17, "PBEsol": -1.16}], "agreement": {"margin": 0.1, "all methods": {"on_each_member's_sign": {"agree": 3, "disagree": 0}, "on_each_pair's_order": {"agree": 2, "disagree": 0, "too_close_to_tell": 1}}, "HSE06 against r²SCAN": {"on_each_member's_sign": {"agree": 3, "disagree": 0}, "on_each_pair's_order": {"agree": 2, "disagree": 0, "too_close_to_tell": 1}, "mean_difference": -0.0533, "mean_absolute_difference_as_percent_of_the_mean_size": 5.7, "mean_absolute_difference_in_changes_between_members_as_percent_of_their_mean_size": 3.7}, "PBEsol against r²SCAN": {"on_each_member's_sign": {"agree": 3, "disagree": 0}, "on_each_pair's_order": {"agree": 2, "disagree": 0, "too_close_to_tell": 1}, "mean_difference": -0.06, "mean_absolute_difference_as_percent_of_the_mean_size": 6.4, "mean_absolute_difference_in_changes_between_members_as_percent_of_their_mean_size": 7.4}}}, {"quantity": "shift from the substrate's own line, of a surface atom that the species has changed, in eV", "methods_and_checks": ["Plane-wave PAW DFT in VASP 6.6.1, as the difference of total energies with and without a core hole, corrected on a surface for the hole's periodic images. Each functional takes the same structure, which r²SCAN+rVV10 in our DFT code relaxed, mostly from a learned potential's proposal. Each element's binding energies are tied to one measured line, so the functionals' agreement on their size shows little, and it's their changes between members that test them. The runs have a frozen core, and on our test molecules r²SCAN's 2p shifts of Al, Si, P and S were on average 6 to 7% larger than all-electron PySCF's, by up to 0.6 eV, and some metals' were off by as large a share or more. A small shift whose initial- and final-state parts nearly cancel can be off by a larger one. A member with unlike atoms of an element gives the sort that its note names. Unless the quantity names an element, that atom can be of another element from one member to the next, as the one that binds comes first. Outside metals each face has its own zero, its vacuum level, so a change of binding energy between faces includes that of their potentials, and spectra wouldn't show it as it stands. Members can differ in their site and coverage, and their own records have the known errors."], "members": [{"member": "bare Si(100), with buckled dimers (p(2×2))", "note": "2p3/2 of surface Si bonded to 3 Si, and to C of the species; its own record has a doubt; its sort is unchecked against measurements", "r²SCAN": -0.17, "HSE06": -0.17, "PBEsol": -0.16}, {"member": "bare Si₀.₅Ge₀.₅(100), with buckled dimers (p(2×2))", "note": "2p3/2 of surface Si bonded to Si and 2 Ge, and to C of the species; its own record has a doubt; its sort is unchecked against measurements", "r²SCAN": -0.05, "HSE06": -0.03, "PBEsol": -0.05}, {"member": "bare Ge(100), with buckled dimers (p(2×2))", "note": "3d5/2 of surface Ge bonded to 3 Ge, and to C of the species; its own record has a doubt; its sort is unchecked against measurements", "r²SCAN": -0.06, "HSE06": -0.04, "PBEsol": -0.06}], "agreement": {"margin": 0.1, "all methods": {"on_each_member's_sign": {"agree": 1, "disagree": 0, "too_close_to_tell": 2}, "on_each_pair's_order": {"agree": 1, "disagree": 0, "too_close_to_tell": 2}}, "HSE06 against r²SCAN": {"on_each_member's_sign": {"agree": 1, "disagree": 0, "too_close_to_tell": 2}, "on_each_pair's_order": {"agree": 2, "disagree": 0, "too_close_to_tell": 1}, "mean_difference": 0.0133, "mean_absolute_difference_as_percent_of_the_mean_size": null, "mean_absolute_difference_in_changes_between_members_as_percent_of_their_mean_size": null}, "PBEsol against r²SCAN": {"on_each_member's_sign": {"agree": 1, "disagree": 0, "too_close_to_tell": 2}, "on_each_pair's_order": {"agree": 1, "disagree": 0, "too_close_to_tell": 2}, "mean_difference": 0.00333, "mean_absolute_difference_as_percent_of_the_mean_size": null, "mean_absolute_difference_in_changes_between_members_as_percent_of_their_mean_size": null}}}]}